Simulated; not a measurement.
{"material": "amorphous SiO₂/largely crystalline HfO₂ with an oxide layer of 50% Ba and 50% Nd", "family": "dipole layers between amorphous silica and largely crystalline hafnia", "design": {"dopant": "Ba", "codopant": "Nd", "share": 50}, "added_cations_1e14_per_cm2": {"Ba": 3.63, "Nd": 3.63}, "method": "Learned potentials made this structure. NEP89 quenched the two films, and PET-MAD relaxed them, and then, with every mass set to 25 u, melted the middle of the stack at 5000 K, held it at 3200 K for 4.5 ps, cooled it to 1400 K in 9 ps and then to 100 K, and relaxed it. r²SCAN in our DFT code at 500 eV (PAW, Γ point, dipole correction) then relaxed it for up to 12 steps, towards 0.12 eV/Å. Atoms tagged 0 stayed where the potentials put them, and those tagged 2 moved as one body. The undoped stacks' and crystalline oxides' values were calculated beforehand in our DFT code, with the same PAW files. A threshold shift is the vacuum step of a blank, which is the same stack with a layer of HfO₂, less this stack's. The learned potential is poor for open 4f shells, so it melted La in place of Nd, and only the DFT relaxation tells the two apart. There Nd is trivalent, with its 4f electrons held in the core, so their levels are left out of the gap.", "check_against_measurements": "This method missed its check: for six elements, differences between mean shifts were 0.32 V off, where 0.25 was allowed and predicting no change gives 0.44. That supports a large change's direction, and not its size. The other quantities are unchecked. No measured shift was compared for Ba. No measured shift was compared for Nd.", "limits": "There is no silicon channel, gate metal or fixed charge, and the layer was put at the interface by hand. The potentials have no explicit long-range electrostatics. PET-MAD's energies favour large dipoles more than r²SCAN's do, so it probably exaggerates differences between layers. The slab's free faces can set its gap. The melt's height is fixed by an assumed volume for each oxide, which the added thickness mostly repeats.", "note": "This is one small glass. Its step scatters from glass to glass by 0.6 to 1.2 V, depending on the layer, so only the mean of many is a prediction. A state's shares are as our DFT code divides it among the atoms, and another division would give other shares.", "caution": "Some of these results are doubtful; see the notes after them.", "zero_of_the_shifts": "The blank only adds HfO₂ to HfO₂, which should shift nothing, yet its vacuum step lies 0.26 ± 0.05 V from that of the stack with no layer, for an unknown cause. So the zero of these shifts is unsure by about that much, and those from the blank were mostly more negative than the measured ones.", "threshold_shift_of_all_cells_V": {"mean": -1.04, "standard_error": 0.076, "cells": 128, "mean_from_the_stack_with_no_layer": -0.775}, "r2SCAN": {"vacuum_step_hafnia_less_silica_eV": 0.178, "slab_gap_eV": 3.752, "highest_filled_state_shares": {"O": 0.95, "Si": 0.0, "Hf": 0.05, "Nd": 0.0, "Ba": 0.0}, "lowest_empty_state_shares": {"O": 0.62, "Si": 0.25, "Hf": 0.0, "Nd": 0.01, "Ba": 0.12}, "threshold_shift_V": -1.185, "largest_force_left_eV_per_angstrom": 0.111, "dopants": {"Ba": {"effective_coordination_number": 5.11, "oxygen_bond_angstrom": 2.727, "share_of_its_oxygens_on_Si": 0.45, "share_of_its_oxygens_on_Hf": 0.7}, "Nd": {"effective_coordination_number": 5.63, "oxygen_bond_angstrom": 2.387, "share_of_its_oxygens_on_Si": 0.5, "share_of_its_oxygens_on_Hf": 0.59}}, "Si_O_Si_bridges": 41, "oxygens_on_one_Si": 14, "O_O_bonds": 0}, "structure_from_the_learned_potentials": {"cell_angstrom": [10.5, 10.5, 30.0], "elements": "O Si O Si O O O O O O Si O Si O O O O Si O Si O O O Si O O Si O O O O Si Si Si O O Si O Si O O O O O O O Si Si Si O Si O Si Si O Si O O O O Si O Si Si O O O O O O Si O O Hf O O Hf Hf Hf Hf O Hf O O Hf O Hf Hf Hf Hf O Hf O O O Hf O O Hf Hf O O O O O O O O O O O Hf Hf O O O O O Hf O Hf Hf O Hf Hf O O O Hf O O O O O O O Hf O O O O O O O Nd O Ba O O O Nd O O Ba O Nd O O Ba Ba O Nd", "tags": "011100111010010010100100011001100000111000110001110100000111101111111011211212222112122221111221122112222122121211212221211211122221121111121211111111111111111111", "positions_angstrom": [[3.092, 1.121, 7.755], [10.029, 3.373, 12.002], [5.304, 6.144, 9.94], [7.457, 10.435, 10.663], [2.183, 6.984, 5.963], [3.866, 6.94, 8.004], [1.94, 2.416, 9.603], [8.963, 10.213, 11.002], [9.155, 2.993, 10.708], [9.058, 6.115, 8.673], [6.524, 0.104, 13.384], [5.565, 9.463, 7.596], [1.804, 0.98, 8.72], [0.533, 4.526, 9.112], [3.583, 2.873, 5.94], [0.832, 9.074, 6.602], [7.149, 1.383, 9.976], [8.568, 6.41, 7.162], [1.909, 10.245, 9.727], [7.041, 9.083, 8.158], [3.903, 4.361, 8.238], [0.131, 6.655, 10.768], [1.005, 6.893, 8.275], [4.42, 4.039, 6.723], [9.868, 6.897, 6.273], [0.021, 10.031, 13.287], [6.879, 3.702, 17.141], [9.535, 0.22, 5.594], [8.294, 2.97, 8.223], [4.73, 4.64, 14.738], [5.327, 0.964, 14.016], [8.001, 0.454, 6.126], [0.483, 0.132, 6.328], [3.167, 1.306, 6.149], [6.786, 10.088, 5.389], [8.024, 4.979, 6.54], [5.437, 8.33, 14.936], [7.632, 6.1, 11.518], [8.435, 5.914, 12.969], [7.524, 7.674, 7.404], [7.779, 2.079, 5.948], [0.487, 0.898, 7.775], [6.926, 9.136, 9.745], [9.435, 6.961, 13.592], [7.997, 10.326, 7.656], [5.934, 3.531, 6.93], [3.774, 6.914, 6.36], [7.848, 2.828, 9.777], [5.524, 5.622, 13.802], [0.134, 1.316, 17.576], [7.532, 3.424, 6.872], [4.865, 7.14, 13.93], [3.947, 5.738, 9.111], [5.308, 9.598, 5.999], [4.627, 8.132, 5.648], [0.841, 7.464, 6.751], [4.285, 0.281, 5.582], [5.367, 5.073, 12.267], [6.752, 3.964, 10.202], [1.031, 3.876, 11.598], [1.674, 3.943, 10.082], [4.343, 5.45, 5.895], [0.043, 6.065, 9.308], [6.31, 5.312, 10.973], [9.242, 4.457, 12.924], [4.3, 9.408, 15.452], [5.599, 2.889, 16.481], [2.814, 5.201, 10.192], [7.151, 5.77, 14.046], [1.712, 0.873, 5.517], [9.567, 0.749, 13.627], [6.572, 9.13, 14.08], [3.744, 3.135, 22.605], [3.541, 3.875, 16.179], [9.383, 8.812, 16.439], [8.944, 8.382, 24.559], [9.045, 0.11, 16.898], [10.241, 3.13, 24.188], [2.33, 8.383, 23.087], [4.993, 3.131, 24.189], [6.465, 10.131, 22.797], [5.288, 0.898, 16.122], [1.969, 3.693, 14.944], [8.994, 6.63, 22.602], [8.87, 10.008, 20.511], [8.944, 1.384, 24.559], [10.241, 6.63, 24.187], [10.242, 10.13, 24.188], [7.578, 1.381, 23.084], [1.293, 5.616, 17.922], [1.142, 3.616, 17.79], [3.763, 3.231, 20.354], [0.046, 5.618, 19.528], [8.993, 10.13, 22.602], [3.695, 8.384, 24.563], [6.483, 5.934, 19.49], [2.455, 8.88, 12.299], [3.695, 4.888, 24.563], [2.329, 4.884, 23.088], [3.497, 6.552, 20.52], [8.076, 10.352, 18.703], [0.886, 4.881, 24.61], [3.695, 1.384, 24.562], [8.945, 4.883, 24.56], [1.216, 6.633, 22.798], [7.975, 0.803, 13.357], [8.995, 3.131, 22.601], [6.138, 8.38, 24.607], [2.351, 1.614, 20.209], [6.466, 3.13, 22.799], [0.103, 5.854, 16.366], [4.992, 10.13, 24.188], [1.514, 9.906, 20.234], [8.154, 6.878, 18.736], [6.137, 1.381, 24.61], [2.924, 5.69, 16.607], [1.216, 3.131, 22.8], [1.216, 10.133, 22.799], [7.579, 4.881, 23.084], [7.22, 0.642, 16.236], [2.328, 1.382, 23.088], [9.264, 6.818, 20.423], [4.914, 4.958, 20.34], [7.578, 8.382, 23.084], [6.509, 1.206, 19.237], [2.441, 4.841, 20.953], [7.716, 1.185, 20.901], [3.744, 10.132, 22.604], [4.992, 6.63, 24.188], [6.465, 6.631, 22.797], [3.745, 6.634, 22.603], [7.848, 5.21, 20.825], [7.845, 8.318, 21.008], [0.887, 8.381, 24.611], [2.526, 6.974, 18.826], [3.538, 3.235, 18.338], [2.1, 1.658, 18.076], [2.582, 8.388, 21.028], [3.198, 1.58, 16.316], [0.887, 1.38, 24.611], [10.411, 8.585, 20.153], [6.137, 4.88, 24.61], [10.489, 0.654, 20.468], [2.237, 10.074, 18.416], [10.343, 3.301, 15.832], [6.24, 10.319, 11.787], [4.102, 9.068, 10.487], [6.252, 5.087, 17.716], [8.154, 4.087, 16.245], [5.175, 0.159, 18.033], [4.085, 8.48, 17.786], [9.783, 1.081, 15.19], [6.01, 7.692, 16.288], [2.428, 0.427, 13.89], [5.141, 7.438, 19.592], [8.363, 6.837, 16.305], [10.269, 2.092, 12.951], [7.39, 2.793, 18.418], [1.607, 6.294, 14.12], [9.783, 3.122, 20.115], [5.188, 1.925, 20.42], [0.397, 8.926, 11.274]]}, "structure_after_r2SCAN": {"cell_angstrom": [10.5, 10.5, 30.0], "elements": "O Si O Si O O O O O O Si O Si O O O O Si O Si O O O Si O O Si O O O O Si Si Si O O Si O Si O O O O O O O Si Si Si O Si O Si Si O Si O O O O Si O Si Si O O O O O O Si O O Hf O O Hf Hf Hf Hf O Hf O O Hf O Hf Hf Hf Hf O Hf O O O Hf O O Hf Hf O O O O O O O O O O O Hf Hf O O O O O Hf O Hf Hf O Hf Hf O O O Hf O O O O O O O Hf O O O O O O O Nd O Ba O O O Nd O O Ba O Nd O O Ba Ba O Nd", "tags": "011100111010010010100100011001100000111000110001110100000111101111111011211212222112122221111221122112222122121211212221211211122221121111121211111111111111111111", "positions_angstrom": [[3.092, 1.121, 7.755], [10.033, 3.192, 12.002], [5.336, 6.077, 9.933], [7.516, 10.382, 10.684], [2.183, 6.984, 5.963], [3.866, 6.94, 8.004], [1.919, 2.429, 9.576], [9.035, 10.164, 10.959], [9.216, 2.859, 10.657], [9.058, 6.115, 8.673], [6.572, -0.148, 13.45], [5.565, 9.463, 7.596], [1.804, 0.98, 8.72], [0.499, 4.567, 9.193], [3.583, 2.873, 5.94], [0.832, 9.074, 6.602], [7.161, 1.325, 9.99], [8.568, 6.41, 7.162], [1.897, 10.237, 9.709], [7.041, 9.083, 8.158], [3.903, 4.361, 8.238], [0.136, 6.786, 10.767], [1.005, 6.893, 8.275], [4.42, 4.039, 6.723], [9.868, 6.897, 6.273], [0.027, 9.816, 13.336], [7.096, 3.47, 17.183], [9.535, 0.22, 5.594], [8.294, 2.97, 8.223], [4.692, 4.245, 14.673], [5.393, 0.691, 14.147], [8.001, 0.454, 6.126], [0.483, 0.132, 6.328], [3.167, 1.306, 6.149], [6.786, 10.088, 5.389], [8.024, 4.979, 6.54], [5.537, 8.054, 15.079], [7.62, 5.993, 11.666], [8.383, 5.65, 13.124], [7.524, 7.674, 7.404], [7.779, 2.079, 5.948], [0.487, 0.898, 7.775], [6.958, 9.111, 9.739], [9.382, 6.573, 13.931], [7.997, 10.326, 7.656], [5.934, 3.531, 6.93], [3.774, 6.914, 6.36], [7.869, 2.771, 9.784], [5.471, 5.353, 13.863], [0.409, 0.964, 17.533], [7.532, 3.424, 6.872], [4.829, 6.844, 14.19], [3.947, 5.738, 9.111], [5.308, 9.598, 5.999], [4.627, 8.132, 5.648], [0.841, 7.464, 6.751], [4.285, 0.281, 5.582], [5.298, 5.006, 12.264], [6.788, 3.908, 10.248], [1.02, 3.802, 11.635], [1.653, 3.94, 10.115], [4.343, 5.45, 5.895], [0.032, 6.117, 9.342], [6.309, 5.249, 11.022], [9.184, 4.225, 12.902], [4.437, 9.136, 15.676], [5.803, 2.641, 16.57], [2.811, 5.185, 10.192], [7.084, 5.438, 14.143], [1.712, 0.873, 5.517], [9.619, 0.577, 13.669], [6.542, 8.829, 14.04], [4.014, 2.934, 22.71], [3.678, 3.521, 16.255], [9.599, 8.502, 16.475], [9.214, 8.181, 24.665], [9.25, -0.212, 16.917], [10.511, 2.93, 24.293], [2.6, 8.182, 23.192], [5.263, 2.93, 24.295], [6.734, 9.93, 22.903], [5.487, 0.625, 16.243], [2.007, 3.251, 15.136], [9.263, 6.429, 22.707], [9.146, 9.814, 20.605], [9.214, 1.183, 24.665], [10.511, 6.429, 24.293], [10.512, 9.929, 24.294], [7.848, 1.18, 23.189], [1.504, 5.314, 18.11], [1.209, 3.304, 18.114], [4.01, 3.036, 20.468], [0.323, 5.428, 19.742], [9.263, 9.929, 22.708], [3.965, 8.183, 24.668], [6.738, 5.724, 19.571], [2.583, 8.982, 12.275], [3.964, 4.687, 24.669], [2.598, 4.683, 23.193], [3.761, 6.341, 20.611], [8.386, 10.156, 18.773], [1.155, 4.68, 24.715], [3.964, 1.183, 24.668], [9.214, 4.682, 24.666], [1.486, 6.432, 22.904], [8.021, 0.553, 13.457], [9.265, 2.93, 22.707], [6.408, 8.179, 24.713], [2.666, 1.352, 20.41], [6.736, 2.93, 22.904], [0.228, 5.501, 16.609], [5.262, 9.929, 24.294], [1.789, 9.711, 20.422], [8.428, 6.627, 18.811], [6.407, 1.18, 24.716], [3.002, 5.301, 16.657], [1.485, 2.93, 22.906], [1.486, 9.932, 22.905], [7.849, 4.68, 23.19], [7.391, 0.262, 16.268], [2.598, 1.182, 23.194], [9.502, 6.637, 20.539], [5.17, 4.746, 20.413], [7.848, 8.181, 23.19], [6.798, 0.999, 19.322], [2.707, 4.643, 21.055], [7.976, 0.976, 20.995], [4.014, 9.932, 22.71], [5.262, 6.43, 24.293], [6.735, 6.43, 22.903], [4.014, 6.433, 22.709], [8.081, 5.022, 20.93], [8.092, 8.134, 21.094], [1.156, 8.181, 24.717], [2.824, 6.706, 18.875], [3.664, 3.039, 18.456], [2.292, 1.405, 18.264], [2.849, 8.152, 21.124], [3.416, 1.31, 16.524], [1.156, 1.18, 24.717], [10.68, 8.382, 20.341], [6.407, 4.679, 24.715], [10.754, 0.479, 20.474], [2.532, 9.836, 18.602], [10.474, 2.977, 16.185], [6.323, 10.218, 11.827], [4.159, 9.119, 10.517], [6.51, 4.855, 17.795], [8.319, 3.878, 16.23], [5.445, -0.076, 18.18], [4.346, 8.334, 17.987], [9.886, 0.922, 15.224], [6.243, 7.47, 16.393], [2.429, 0.195, 14.203], [5.414, 7.237, 19.687], [8.511, 6.51, 16.397], [10.285, 1.869, 12.877], [7.693, 2.537, 18.407], [1.602, 5.87, 14.363], [9.958, 2.955, 20.267], [5.511, 1.822, 20.456], [0.528, 8.995, 11.282]]}, "notes_on_the_results": {"known_limit": "Where our DFT code holds a lanthanide's 4f shell in the core, it uses pslibrary's PAW files with an added f projector. That projector was set by agreement with VASP, so a repeat in VASP isn't wholly independent. "}, "run_times": ["melt and quench of 2 cells with the learned potential PET-MAD, 64 runs (162 atoms): 2,136 to 4,537 s each on 4 vCPUs (AMD EPYC, Intel Xeon).", "r²SCAN relaxation in our DFT code, 128 runs (162 atoms): 134 to 1,223 s each on 16 vCPUs (AMD EPYC, Intel Xeon).", "HSE06 single point in our DFT code, 4 runs (162 atoms): 414 to 756 s each on 16 vCPUs (AMD EPYC, Intel Xeon)."]}